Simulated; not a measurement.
{"formula": "RbI", "space_group": "Pm-3m", "property": "relaxed structure and formation energy", "method": {"name": "r²SCAN+rVV10", "program": "our DFT code"}, "notes": ["A learned potential took the relaxation's first steps, and DFT finished it. No distortion of lower symmetry was looked for, except any that an order of spins or orbitals brings, so the crystal may be unstable against one.", "The values with spin–orbit coupling rest on a further run, with no atom moved. All the others leave it out. In our tests on six compounds, our DFT code and VASP differed by 0.01 eV per atom on average in the coupling's effect on the formation energy.", "The hull is built from a list of measured and predicted phases of these elements, in the same method. Most of those were relaxed by a learned potential and then loosely by DFT, which in a few left the potential's cell as it was.", "The formation energy is relative to bcc Rb and solid I₂.", "The gap of a halide in r²SCAN+rVV10 is typically 25 to 35% too narrow, by our tests."], "values": {"formation_energy_eV_per_atom": -1.709, "energy_above_hull_meV_per_atom": 0, "cohesive_energy_eV_per_atom": 2.85, "band_gap_eV": 4.19, "gap_is_direct": false, "least_direct_gap_eV": 4.45, "density_g_per_cm3": 4.23, "volume_Å3_per_atom": 41.67, "magnetic_order": "none", "formation_energy_with_spin_orbit_eV_per_atom": -1.696, "band_gap_with_spin_orbit_eV": 4.12, "least_direct_gap_with_spin_orbit_eV": 4.13, "dimensions_of_bonding": 3, "is_polar": false, "nearest_neighbours_Å": {"Rb–I": 3.78}, "neighbours": {"Rb": "8 I at 3.78 Å [RbI₈ cube]", "I": "8 Rb at 3.78 Å"}, "lowest_mixture_of_other_formulas": [{"formula": "Rb6I5", "space_group": "C2/m", "share_of_atoms": 0.846, "formation_energy_eV_per_atom": -1.523, "structure_is_from": "Alexandria"}, {"formula": "RbI3", "space_group": "Pnma", "share_of_atoms": 0.154, "formation_energy_eV_per_atom": -0.905, "structure_is_from": "the Materials Project"}], "energy_above_that_mixture_meV_per_atom": -281}, "measured": ["The measured bulk modulus is 13.7 GPa, extrapolated to zero pressure, where this structure is unstable, at 300 K, by x-ray diffraction under compression, on a polycrystal (Farla et al., Journal of Applied Physics, 2025).", "Measured on RbI (rocksalt, Fm-3m): band gap 6.1 eV.", "Measured on RbI (Fm-3m): band gap 6.37 eV.", "Measured on RbI (Fm-3m): cohesive energy 2.7 eV per atom.", "Measured on RbI (Fm-3m): cohesive energy 125 kcal/mol (six-coordinate structure).", "Measured on RbI (cubic, Fm-3m): density 3.551 g/cm³ (single crystal, 300 K).", "Measured on RbI (NaCl type, Fm-3m): density 3.55 g/cm³.", "Measured on RbI (Fm-3m): formation enthalpy -330 kJ/mol (298 K, thermochemical table).", "Measured on RbI (Fm-3m): formation enthalpy -328 kJ/mol, or -1.7 eV/atom (298 K).", "Measured on RbI (Fm-3m): formation enthalpy -328 kJ/mol (298 K).", "Measured on RbI (Fm-3m): volume 49.47 Å³/atom (diffraction).", "Measured on RbI (Fm-3m): volume 49.21 Å³/atom (diffraction)."], "structure": {"cell": {"a": 4.368}, "sites": [["Rb", "1a", 0, 0, 0], ["I", "1b", 0.5, 0.5, 0.5]], "relaxed_in": "r²SCAN+rVV10", "before_relaxation": {"source": "a calculated one from the Materials Project", "space_group": "Pm-3m", "cell": {"a": 4.443}, "sites": [["Rb", "1a", 0, 0, 0], ["I", "1b", 0.5, 0.5, 0.5]]}}, "notes_on_the_results": {"notes": ["Another structure of this formula, a measured one (COD 9008710) in space group Fm-3m, lies 1 meV per atom below the crystal, which counts as a tie, and its volume is about 20% larger.", "The relaxed crystal is itself among the listed phases, one from the Materials Project, and the Materials Project or the COD lists a sample in its space group.", "No moments survive from a start with parallel spins.", "The band gap is indirect, from M to Γ. The least direct gap lies at Γ."], "on_the_method": {"known_error": "On compounds with a large volume per atom in our tests, it missed measured formation enthalpies by 0.06 eV per atom and volumes by 1.7% on average. Its competing phases and elements may have used any of our builds. Put on one zero, their energies agreed within 0.13 meV per atom in nine of ten, but about one magnetic run in fifty ended in another state."}}, "run_times": {"relaxation_and_ground_state": ["Our DFT code, r²SCAN+rVV10 single point, 2 runs (2 atoms, 5×5×5 k-mesh): 3 s and 4 s (spin-polarised) on 4 vCPUs (AMD EPYC).", "Our DFT code, r²SCAN+rVV10 relaxation, 2 runs (2 atoms): 7 s (500 k-points, 4 steps) and 8 s (5×5×5 k-mesh, 5 steps) on 4 vCPUs (AMD EPYC).", "Our DFT code, r²SCAN+rVV10 single point with band energies, 3 runs (2 atoms, 108 k-points): from 4 s (bands at 7 k-points) to 6 s (bands at 48 k-points) on 4 vCPUs, summing to 15 s.", "Our DFT code, r²SCAN+rVV10+SOC single point with band energies (2 atoms, 5×5×5 k-mesh, bands at 9 k-points): 6 s on 4 vCPUs (AMD EPYC).", "Together these used 2.9 vCPU-minutes."]}}